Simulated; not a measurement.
{"formula": "AuUI6", "space_group": "C2/m", "property": "effective masses", "method": {"name": "r²SCAN+rVV10 without spin–orbit coupling or phonons, as the bare bands' conductivity masses, averaged over each edge's carriers at 300 K", "program": "The DFT code and BoltzTraP2 26.3.1", "known_error": "Our tests don't cover masses that fail their checks, or that are from a gap under 0.1 eV."}, "notes": ["In reality an actinide's 5f bands are much changed by spin–orbit coupling and by correlation, which are left out, so the figures for any edge that is made of them are only a rough guide.", "The remaining notes are on the crystal's structure and ground state.", "A partly filled 5f shell has several states in r²SCAN, and a calculation can end in one that is up to 0.1 eV per atom above the lowest, with another gap and another ranking of the magnetic orders.", "The ground state's moments on uranium are the spins alone, without the orbital moments that spin–orbit coupling brings. The real moments on uranium, and their order, may be quite different, or they may vanish.", "r²SCAN puts the filled 5f levels of uranium too high and the empty ones too low, so the real gap may be much wider than r²SCAN's, as it was by 1.5 to 2 eV in our tests of three dioxides.", "r²SCAN+rVV10 can choose the wrong magnetic order, or give one to a crystal that really has none."], "caution": "Some of these results are doubtful; see the notes after them.", "values": {"electron_mass_mₑ": null, "hole_mass_mₑ": null}, "structure": {"cell": {"a": 7.446, "b": 12.527, "c": 7.924, "beta": 121.7}, "sites": [["Au", "2a", 0, 0, 0], ["U", "2c", 0, 0, 0.5], ["I", "4i", 0.4593, 0, 0.7307], ["I", "8j", 0.0048, 0.1711, 0.24]], "relaxed_in": "r²SCAN+rVV10", "starting_structure": "a calculated one from the Alexandria database"}, "ground_state": {"method": "r²SCAN+rVV10", "program": "dft", "energy_above_hull_meV_per_atom": 33, "magnetic_order": "ferromagnetic", "kind_of_order_is_decided_in_this_method": false}, "notes_on_the_results": {"notes": ["Carrier masses, by BoltzTraP2 on the DFT code's bands in r²SCAN+rVV10 without spin–orbit coupling, whose gap is 0.06 eV. They are averaged over the carriers in all of a band edge's valleys at 300 K, with one relaxation time. Below, k is in the reciprocal axes of the conventional cell. The figures in these notes are only a guide, and aren't given as values.", "Electrons, whose edge lies at a point near k = (0.04, 0.67, 0.23): 1.17 mₑ at 8° from c, 1.72 along b and 13.6 at 8° from the normal to the bc plane, with a harmonic mean of 1.99. Their density-of-states mass, that of one band with both spins which would hold as many carriers as all their valleys do, is 4.72 mₑ. At the edge's own wavevector, the next band of its spin lies 0.40 eV higher. Among the states within 0.1 eV of the edge, that vertical distance falls to about 0.09 eV. The other spin's edge lies about 1.09 eV higher.", "Holes, whose edge lies at Γ: 0.17 mₑ along c, 0.97 along b and 4.93 normal to the bc plane, with a harmonic mean of 0.42. Their density-of-states mass, that of one band with both spins which would hold as many carriers as all their valleys do, is 0.54 mₑ. At the edge's own wavevector, the next band of its spin lies 0.96 eV lower. Among the states within 0.1 eV of the edge, that vertical distance falls to about 0.77 eV. The other spin's edge lies about 0.05 eV lower.", "With a gap under 0.1 eV the masses are unsure, since a slight error in the levels could close it, or change a light mass greatly.", "The remaining notes are on the crystal's structure and ground state.", "The magnetic order is undecided, since the states that were compared may fill their orbitals differently."]}, "run_times": {"this_property": ["r²SCAN+rVV10 single point with band energies, 7 runs (8 atoms, 336 k-points, spin-polarised): from 28 s (bands at 1 k-point) to 90 s (bands at 320 k-points) on 16 vCPUs, summing to 7.0 min.", "BoltzTraP2, band interpolation and Boltzmann transport (8 atoms, 5 bands, 682 irreducible k-points): 25 s on 4 vCPUs (AMD EPYC).", "Together these used 1.9 vCPU-hours."]}}